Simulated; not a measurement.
{"material": "amorphous SiO₂/largely crystalline HfO₂ with an oxide layer of 75% Pb and 25% Sm", "family": "dipole layers between amorphous silica and largely crystalline hafnia", "design": {"dopant": "Pb", "codopant": "Sm", "share": 25}, "added_cations_1e14_per_cm2": {"Pb": 5.44, "Sm": 1.81}, "method": "Learned potentials made this structure. NEP89 quenched the two films, and PET-MAD relaxed them, and then, with every mass set to 25 u, melted the middle of the stack at 5000 K, held it at 3200 K for 4.5 ps, cooled it to 1400 K in 9 ps and then to 100 K, and relaxed it. r²SCAN in our DFT code at 500 eV (PAW, Γ point, dipole correction) then relaxed it for up to 12 steps, towards 0.12 eV/Å. Atoms tagged 0 stayed where the potentials put them, and those tagged 2 moved as one body. The undoped stacks' and crystalline oxides' values were calculated beforehand in our DFT code, with the same PAW files. A threshold shift is the vacuum step of a blank, which is the same stack with a layer of HfO₂, less this stack's. The learned potential is poor for open 4f shells, so it melted Y in place of Sm, and only the DFT relaxation tells the two apart. There Sm is trivalent, with its 4f electrons held in the core, so their levels are left out of the gap.", "check_against_measurements": "This method missed its check: for six elements, differences between mean shifts were 0.32 V off, where 0.25 was allowed and predicting no change gives 0.44. That supports a large change's direction, and not its size. The other quantities are unchecked. No measured shift was compared for Pb. No measured shift was compared for Sm.", "limits": "There is no silicon channel, gate metal or fixed charge, and the layer was put at the interface by hand. The potentials have no explicit long-range electrostatics. PET-MAD's energies favour large dipoles more than r²SCAN's do, so it probably exaggerates differences between layers. The slab's free faces can set its gap. The melt's height is fixed by an assumed volume for each oxide, which the added thickness mostly repeats.", "note": "This is one small glass. Its step scatters from glass to glass by 0.6 to 1.2 V, depending on the layer, so only the mean of many is a prediction. A state's shares are as our DFT code divides it among the atoms, and another division would give other shares.", "caution": "Some of these results are doubtful; see the notes after them.", "zero_of_the_shifts": "The blank only adds HfO₂ to HfO₂, which should shift nothing, yet its vacuum step lies 0.26 ± 0.05 V from that of the stack with no layer, for an unknown cause. So the zero of these shifts is unsure by about that much, and those from the blank were mostly more negative than the measured ones.", "threshold_shift_of_all_cells_V": {"mean": -0.701, "standard_error": 0.072, "cells": 126, "mean_from_the_stack_with_no_layer": -0.436}, "r2SCAN": {"vacuum_step_hafnia_less_silica_eV": 0.384, "slab_gap_eV": 2.718, "highest_filled_state_shares": {"O": 0.73, "Si": 0.0, "Hf": 0.04, "Sm": 0.0, "Pb": 0.23}, "lowest_empty_state_shares": {"O": 0.34, "Si": 0.02, "Hf": 0.02, "Sm": 0.0, "Pb": 0.63}, "threshold_shift_V": -1.976, "largest_force_left_eV_per_angstrom": 0.099, "dopants": {"Pb": {"effective_coordination_number": 3.13, "oxygen_bond_angstrom": 2.322, "share_of_its_oxygens_on_Si": 0.07, "share_of_its_oxygens_on_Hf": 0.86}, "Sm": {"effective_coordination_number": 5.08, "oxygen_bond_angstrom": 2.319, "share_of_its_oxygens_on_Si": 0.45, "share_of_its_oxygens_on_Hf": 0.82}}, "Si_O_Si_bridges": 45, "oxygens_on_one_Si": 6, "O_O_bonds": 0}, "structure_from_the_learned_potentials": {"cell_angstrom": [10.5, 10.5, 30.0], "elements": "O O O Si O O Si O O Si Si Si O O Si Si O Si O Si O Si Si Si O O Si O Si O O O Si Si O O Si O O Si O O Si O O O O O O O O O O Si O Si Si O O Si O O O O O O O O Si O O O O O O O Hf Hf Hf Hf Hf Hf O Hf O Hf O O O O Hf O Hf O O O Hf O O Hf O O O O O O Hf Hf O O O O Hf Hf O O O O O O O O O O Hf O O O O O Hf Hf Hf Hf O Hf O Hf O O O O O Hf O Sm O O Pb Pb Sm Pb O Pb O O Pb Pb O O O", "tags": "10010000100000111011110111110010001010000100001011110011000110000111010121122221211111121222112222112211111121212121211121222121221122221212122111111111111111111", "positions_angstrom": [[8.749, 8.568, 13.826], [1.394, 6.51, 7.625], [8.62, 4.161, 5.368], [0.857, 5.852, 10.668], [8.257, 10.079, 8.907], [5.277, 7.773, 5.84], [3.845, 8.242, 6.407], [9.301, 0.424, 6.806], [4.946, 8.112, 10.484], [4.896, 7.31, 9.118], [1.675, 0.043, 8.993], [8.517, 4.153, 8.496], [9.757, 8.275, 7.539], [2.667, 0.768, 7.956], [7.854, 10.362, 10.435], [7.084, 2.562, 11.262], [5.724, 2.373, 12.158], [6.628, 7.547, 6.693], [3.865, 4.242, 11.648], [2.638, 0.25, 12.08], [4.068, 2.126, 10.103], [0.797, 8.42, 17.056], [4.367, 3.67, 6.41], [5.38, 9.304, 11.452], [8.136, 1.304, 11.183], [10.186, 5.229, 11.608], [8.558, 5.242, 11.363], [2.24, 6.398, 11.442], [2.022, 5.938, 6.242], [6.277, 7.185, 8.26], [8.519, 9.141, 11.261], [3.202, 4.806, 6.276], [3.911, 0.792, 6.946], [8.727, 9.536, 7.457], [6.523, 2.742, 9.731], [3.847, 7.892, 8.011], [7.977, 8.206, 12.494], [3.892, 2.138, 5.988], [4.679, 3.568, 8.0], [0.535, 7.675, 8.346], [0.061, 2.708, 6.536], [7.882, 3.848, 11.914], [7.195, 4.681, 6.038], [7.486, 8.92, 6.626], [1.434, 8.998, 8.589], [0.747, 5.16, 5.526], [5.556, 6.441, 14.355], [3.81, 9.864, 6.165], [0.157, 7.008, 9.786], [6.219, 10.331, 10.543], [6.364, 8.696, 12.61], [4.065, 9.897, 12.145], [7.202, 4.192, 7.576], [10.064, 4.243, 6.187], [7.988, 6.611, 12.026], [3.165, 5.268, 10.61], [5.148, 2.332, 8.928], [7.341, 6.294, 5.977], [0.371, 0.977, 8.792], [4.195, 2.647, 11.636], [2.058, 0.065, 10.576], [2.702, 7.331, 5.653], [9.688, 4.899, 7.639], [8.979, 2.593, 8.612], [5.714, 4.137, 5.56], [1.777, 4.702, 9.897], [3.05, 1.811, 12.388], [8.299, 5.094, 9.782], [9.943, 1.676, 7.661], [4.283, 5.878, 9.628], [5.21, 1.019, 7.942], [1.75, 10.315, 13.34], [9.956, 0.766, 24.632], [2.937, 9.312, 20.803], [5.013, 3.798, 18.793], [1.207, 3.16, 22.616], [2.96, 4.577, 23.098], [1.207, 1.914, 24.204], [8.213, 7.159, 24.207], [1.346, 2.586, 17.204], [6.459, 4.578, 23.097], [8.105, 8.237, 17.943], [4.047, 1.218, 20.096], [8.159, 0.338, 20.356], [6.633, 8.197, 16.5], [2.815, 0.263, 15.282], [6.481, 9.75, 21.011], [8.218, 8.408, 22.625], [9.47, 1.984, 20.137], [1.209, 5.687, 22.817], [9.96, 9.823, 23.11], [1.211, 8.409, 22.624], [1.104, 3.207, 20.424], [10.028, 4.44, 21.025], [9.963, 8.455, 24.587], [2.958, 8.457, 24.58], [8.208, 1.912, 24.202], [2.957, 3.21, 24.572], [4.492, 9.359, 18.624], [6.03, 5.581, 19.19], [9.958, 3.208, 24.578], [4.708, 0.439, 22.814], [9.867, 9.788, 20.968], [5.822, 5.618, 17.154], [6.844, 1.993, 20.38], [2.647, 3.734, 16.425], [4.961, 8.501, 20.387], [10.005, 5.574, 17.966], [4.71, 5.691, 22.809], [7.692, 4.205, 15.267], [6.456, 3.208, 24.568], [2.947, 3.882, 20.917], [2.957, 9.825, 23.106], [6.987, 6.046, 15.662], [2.963, 6.014, 24.626], [6.41, 4.529, 20.966], [8.211, 0.435, 22.818], [1.489, 1.69, 19.13], [8.019, 10.137, 18.564], [1.005, 1.358, 15.552], [2.958, 0.769, 24.628], [9.693, 7.21, 19.134], [1.206, 0.437, 22.819], [4.706, 3.165, 22.614], [6.458, 9.826, 23.106], [4.474, 1.26, 14.946], [6.46, 6.015, 24.625], [0.905, 6.806, 17.099], [8.214, 3.16, 22.616], [8.211, 5.688, 22.814], [8.261, 3.523, 20.486], [4.85, 2.886, 20.518], [4.707, 1.915, 24.198], [4.712, 7.161, 24.204], [9.959, 6.013, 24.63], [9.96, 4.575, 23.102], [8.647, 6.5, 16.757], [1.21, 7.16, 24.208], [8.143, 4.682, 18.832], [6.461, 8.457, 24.578], [6.755, 7.53, 19.288], [4.71, 8.413, 22.622], [6.456, 0.768, 24.626], [2.872, 0.091, 19.054], [0.892, 4.228, 18.72], [0.716, 8.261, 20.406], [8.742, 1.34, 15.053], [9.786, 9.025, 16.792], [7.993, 2.551, 16.911], [4.708, 3.229, 16.423], [10.105, 10.127, 14.861], [4.354, 7.703, 17.114], [4.148, 9.106, 15.104], [3.631, 7.244, 13.927], [4.461, 6.647, 19.846], [2.958, 0.912, 17.192], [6.164, 10.134, 14.989], [9.69, 3.279, 14.39], [1.559, 9.08, 15.775], [10.047, 3.572, 16.668], [1.435, 9.059, 18.449]]}, "structure_after_r2SCAN": {"cell_angstrom": [10.5, 10.5, 30.0], "elements": "O O O Si O O Si O O Si Si Si O O Si Si O Si O Si O Si Si Si O O Si O Si O O O Si Si O O Si O O Si O O Si O O O O O O O O O O Si O Si Si O O Si O O O O O O O O Si O O O O O O O Hf Hf Hf Hf Hf Hf O Hf O Hf O O O O Hf O Hf O O O Hf O O Hf O O O O O O Hf Hf O O O O Hf Hf O O O O O O O O O O Hf O O O O O Hf Hf Hf Hf O Hf O Hf O O O O O Hf O Sm O O Pb Pb Sm Pb O Pb O O Pb Pb O O O", "tags": "10010000100000111011110111110010001010000100001011110011000110000111010121122221211111121222112222112211111121212121211121222121221122221212122111111111111111111", "positions_angstrom": [[8.719, 8.298, 13.806], [1.394, 6.51, 7.625], [8.62, 4.161, 5.368], [0.847, 5.832, 10.661], [8.257, 10.079, 8.907], [5.277, 7.773, 5.84], [3.845, 8.242, 6.407], [9.301, 0.424, 6.806], [4.948, 8.066, 10.496], [4.896, 7.31, 9.118], [1.675, 0.043, 8.993], [8.517, 4.153, 8.496], [9.757, 8.275, 7.539], [2.667, 0.768, 7.956], [7.839, 10.297, 10.448], [7.067, 2.506, 11.261], [5.696, 2.343, 12.136], [6.628, 7.547, 6.693], [3.83, 4.197, 11.612], [2.64, 0.174, 12.11], [4.055, 2.101, 10.081], [0.955, 7.816, 17.08], [4.367, 3.67, 6.41], [5.374, 9.251, 11.48], [8.114, 1.244, 11.18], [10.178, 5.203, 11.596], [8.554, 5.168, 11.359], [2.231, 6.37, 11.422], [2.022, 5.938, 6.242], [6.277, 7.185, 8.26], [8.478, 9.057, 11.265], [3.202, 4.806, 6.276], [3.911, 0.792, 6.946], [8.727, 9.536, 7.457], [6.526, 2.714, 9.722], [3.847, 7.892, 8.011], [7.93, 8.073, 12.467], [3.892, 2.138, 5.988], [4.679, 3.568, 8.0], [0.535, 7.675, 8.346], [0.061, 2.708, 6.536], [7.897, 3.77, 11.892], [7.195, 4.681, 6.038], [7.486, 8.92, 6.626], [1.434, 8.998, 8.589], [0.747, 5.16, 5.526], [5.85, 5.953, 14.327], [3.81, 9.864, 6.165], [0.151, 6.993, 9.773], [6.211, 10.264, 10.551], [6.337, 8.594, 12.629], [4.072, 9.872, 12.119], [7.202, 4.192, 7.576], [10.064, 4.243, 6.187], [7.908, 6.516, 11.949], [3.147, 5.243, 10.579], [5.148, 2.332, 8.928], [7.341, 6.294, 5.977], [0.371, 0.977, 8.792], [4.159, 2.595, 11.626], [2.041, 0.044, 10.584], [2.702, 7.331, 5.653], [9.688, 4.899, 7.639], [8.979, 2.593, 8.612], [5.714, 4.137, 5.56], [1.756, 4.688, 9.858], [3.026, 1.753, 12.385], [8.293, 5.068, 9.776], [9.943, 1.676, 7.661], [4.268, 5.868, 9.603], [5.21, 1.019, 7.942], [1.806, 10.114, 13.358], [10.112, 0.062, 24.756], [3.108, 8.652, 20.876], [5.163, 3.136, 18.932], [1.363, 2.455, 22.741], [3.115, 3.872, 23.222], [1.362, 1.21, 24.328], [8.368, 6.454, 24.332], [1.533, 2.061, 17.329], [6.614, 3.874, 23.221], [8.264, 7.595, 18.06], [4.214, 0.549, 20.205], [8.319, -0.331, 20.489], [6.757, 7.528, 16.628], [2.96, -0.29, 15.357], [6.646, 9.062, 21.122], [8.374, 7.704, 22.749], [9.63, 1.325, 20.245], [1.364, 4.983, 22.941], [10.115, 9.119, 23.234], [1.366, 7.704, 22.748], [1.258, 2.553, 20.542], [10.185, 3.773, 21.145], [10.118, 7.751, 24.711], [3.114, 7.753, 24.704], [8.364, 1.208, 24.326], [3.112, 2.505, 24.697], [4.669, 8.714, 18.713], [6.179, 4.914, 19.293], [10.113, 2.504, 24.702], [4.863, -0.266, 22.938], [10.016, 9.109, 21.085], [5.898, 4.962, 17.238], [7.001, 1.331, 20.519], [2.907, 3.148, 16.599], [5.11, 7.852, 20.5], [10.15, 4.935, 17.998], [4.866, 4.987, 22.933], [7.787, 3.611, 15.406], [6.611, 2.504, 24.692], [3.096, 3.206, 21.037], [3.112, 9.121, 23.231], [7.089, 5.474, 15.792], [3.119, 5.31, 24.75], [6.572, 3.881, 21.07], [8.366, -0.269, 22.942], [1.67, 1.07, 19.194], [8.184, 9.481, 18.688], [1.185, 0.815, 15.74], [3.113, 0.064, 24.753], [9.796, 6.561, 19.173], [1.362, -0.268, 22.944], [4.861, 2.461, 22.738], [6.613, 9.122, 23.23], [4.557, 0.69, 14.853], [6.615, 5.311, 24.749], [1.05, 6.196, 17.148], [8.37, 2.455, 22.74], [8.366, 4.984, 22.938], [8.423, 2.865, 20.605], [5.018, 2.206, 20.656], [4.862, 1.21, 24.322], [4.867, 6.457, 24.328], [10.114, 5.309, 24.754], [10.115, 3.87, 23.226], [8.801, 5.874, 16.79], [1.366, 6.456, 24.333], [8.299, 4.014, 18.912], [6.616, 7.753, 24.702], [6.923, 6.849, 19.382], [4.865, 7.709, 22.746], [6.611, 0.064, 24.751], [3.05, -0.535, 19.118], [1.036, 3.61, 18.841], [0.903, 7.54, 20.498], [8.883, 0.91, 15.134], [9.934, 8.402, 16.849], [8.174, 1.965, 17.071], [4.906, 2.48, 16.642], [10.236, 9.655, 14.912], [4.441, 7.039, 17.274], [4.31, 8.542, 15.18], [3.906, 6.696, 13.985], [4.602, 6.011, 19.896], [3.25, 0.317, 17.267], [6.287, 9.591, 15.194], [9.725, 2.862, 14.484], [1.715, 8.479, 15.788], [10.237, 3.07, 16.73], [1.623, 8.441, 18.466]]}, "notes_on_the_results": {"known_limit": "Where our DFT code holds a lanthanide's 4f shell in the core, it uses pslibrary's PAW files with an added f projector. That projector was set by agreement with VASP, so a repeat in VASP isn't wholly independent. "}, "run_times": ["melt and quench of 2 cells with the learned potential PET-MAD, 64 runs (161 atoms): 2,015 to 6,331 s each on 4 vCPUs (AMD EPYC, Intel Xeon).", "r²SCAN relaxation in our DFT code, 127 runs (161 atoms): 126 to 974 s each on 16 vCPUs (AMD EPYC, Intel Xeon).", "HSE06 single point in our DFT code, 4 runs (161 atoms): 677 to 1,255 s each on 16 vCPUs (AMD EPYC, Intel Xeon)."]}